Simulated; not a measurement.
{"formula": "Zr4InSi", "space_group": "P4/mcc", "property": "relaxed structure and formation energy", "method": {"name": "r²SCAN", "program": "dft", "known_error": "On alloys and other crystals with few anions or none in our tests, it missed measured formation enthalpies by 0.05 eV per atom and volumes by 1.5% on average. Its competing phases and elements may have used any of our builds. Put on one zero, their energies agreed within 0.13 meV per atom in nine of ten, but about one magnetic run in fifty ended in another state."}, "notes": ["A learned potential took the relaxation's first steps, and DFT finished it. No distortion of lower symmetry was looked for, except any that an order of spins or orbitals brings, so the crystal may be unstable against one.", "The hull is built from a list of measured and predicted phases of these elements, in the same method. Most of those were relaxed by a learned potential and then loosely by DFT, which in a few left the potential's cell as it was.", "In our tests the cohesive energies of 22 transition metals missed by 0.4 eV per atom on average, and a compound carries its elements' errors in proportion.", "The states at the Fermi level are averaged over about 0.1 eV.", "Our list of phases has no other structure of this formula, so none was compared."], "structure": {"cell": {"a": 6.776, "c": 5.53}, "sites": [["Zr", "8m", 0.1662, 0.36, 0], ["In", "2a", 0, 0, 0.25], ["Si", "2c", 0.5, 0.5, 0.25]], "relaxed_in": "r²SCAN", "before_relaxation": {"source": "a guess, made by putting other elements into a known structure and scaling its cell", "space_group": "P4/mcc", "cell": {"a": 6.78, "c": 5.516}, "sites": [["Zr", "8m", 0.1552, 0.3455, 0], ["In", "2a", 0, 0, 0.25], ["Si", "2c", 0.5, 0.5, 0.25]]}}, "values": {"formation_energy_eV_per_atom": -0.525, "energy_above_hull_meV_per_atom": 63, "cohesive_energy_eV_per_atom": 5.5, "band_gap_eV": 0.0, "states_at_fermi_level_per_eV_per_atom": 0.81, "unenhanced_sommerfeld_coefficient_mJ_per_K2_per_mol_of_atoms": 1.9, "density_g_per_cm3": 6.64, "volume_Å3_per_atom": 21.16, "magnetic_order": "none", "dimensions_of_bonding": 3, "is_polar": false, "nearest_neighbours_Å": {"In–In": 2.77, "Si–Si": 2.77, "Zr–Si": 2.82}, "neighbours": {"Zr": "2 Si at 2.82 Å, 11 Zr (1 at 2.94 and 10 at 3.33 to 3.80 Å) and 2 In at 3.02 Å", "In": "2 In at 2.77 Å and 8 Zr at 3.02 Å", "Si": "2 Si at 2.77 Å and 8 Zr at 2.82 Å"}, "lowest_mixture_of_other_formulas": [{"formula": "Zr2Si", "space_group": "I4/mcm", "share_of_atoms": 0.5, "formation_energy_eV_per_atom": -0.827, "structure_is_from": "the Materials Project"}, {"formula": "Zr5In3", "space_group": "I4/mcm", "share_of_atoms": 0.333, "formation_energy_eV_per_atom": -0.375, "structure_is_by_analogy": true}, {"formula": "Zr3In", "space_group": "Pm-3m", "share_of_atoms": 0.167, "formation_energy_eV_per_atom": -0.298, "structure_is_from": "the Materials Project"}], "energy_above_that_mixture_meV_per_atom": 63}, "notes_on_the_results": {"notes": ["The formation energy is relative to ω-Zr (lower in r²SCAN than its usual form), tetragonal In and diamond Si.", "No lower state came from starting with parallel or opposed spins."]}, "run_times": {"relaxation_and_ground_state": ["The learned potential PET-MAD, first guess at the structure, which DFT may not use (12 atoms): 11 s on 4 vCPUs (AMD EPYC).", "r²SCAN single point, 10 runs (12 atoms): from 9 s (128 k-points, light settings) to 26 s (128 k-points, spin-polarised, light settings) on 4 vCPUs (AMD EPYC), summing to 2.8 min.", "r²SCAN single point, 2 runs (24 atoms, 64 k-points, spin-polarised, light settings): 10 to 12 s each on 16 vCPUs (AMD EPYC).", "r²SCAN relaxation (12 atoms, 144 k-points, 6 steps): 9 s on 16 vCPUs (AMD EPYC).", "r²SCAN single point with band energies (12 atoms, 160 k-points, bands at 108 k-points): 10 s on 16 vCPUs (AMD EPYC).", "Together these used 23 vCPU-minutes."]}}